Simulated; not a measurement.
{"formula": "La8PtGa2", "space_group": "C2/m", "property": "orbital make-up of the electronic states", "method": {"name": "r²SCAN, with Löwdin's projections of the states", "program": "our DFT code", "known_error": "In our tests on 61 crystals, our DFT code and VASP agreed within 0.05 eV on a centre and 1 point on a share nine times in ten, but another choice of orbitals often changes a share by 10 to 60% of itself, and typically moves a centre by 0.1 eV, or by 0.3 for an early metal's d and 0.7 for a metal's p."}, "notes": ["Our DFT code projects the states on free atoms' orbitals, made orthogonal by Löwdin's method, and our own script averages over energy, so counts and shares are approximate.", "A shell's centre is the mean energy of the middle 80% of its filled states, over all its element's atoms, and its marks are the means around their 10% and 90% points. Its count includes its share of the bonds, so a formally empty shell has one too.", "Energies are from the Fermi level, and states are counted down to −12 eV, or −17 for La 5d, Ga 4s and Ga 4p. A shell may have gaps between its marks, so its centre is a mean and needn't be a level. Weight in a distant band can pull a mark far out, and the centre too.", "Densities of states are of both spins, and are converged to about 5%, except beside narrow peaks and in dips. Those at the Fermi level are averaged over about 0.1 eV, so beside a steep edge they take in its tail.", "The rest of the states lies in shells that aren't named, such as most elements' outer s, or in no orbital, as between the atoms. Most metals' empty p shells aren't projected on, so their neighbours' counts and shares take in part of that weight.", "The d shell of La is wide enough to take in part of the neighbours' states, so its weight in the filled states and at the Fermi level can be too high.", "The f shell of La is empty in the free atom, so its count is mixed in from other states, and its weight in the filled states and at the Fermi level depends much on the projection.", "These states are calculated without spin–orbit coupling, which would split Pt 5d."], "structure": {"cell": {"a": 19.579, "b": 5.152, "c": 6.92, "beta": 104.46}, "sites": [["La", "4i", 0.0911, 0, 0.4486], ["La", "4i", 0.1575, 0, 0.9701], ["La", "4i", 0.287, 0, 0.7035], ["La", "4i", 0.4796, 0, 0.209], ["Pt", "2a", 0, 0, 0], ["Ga", "4i", 0.3185, 0, 0.2717]], "relaxed_in": "r²SCAN", "starting_structure": "a calculated one from the Alexandria database"}, "values": {"filled_shells": {"La 5d": {"electrons_per_atom": 2.2, "centre_eV": -1.35, "lower_mark_eV": -4.3, "upper_mark_eV": -0.3}, "La 4f": {"electrons_per_atom": 0.1, "centre_eV": -1.09, "lower_mark_eV": -3.8, "upper_mark_eV": -0.2}, "Pt 5d": {"electrons_per_atom": 8.8, "centre_eV": -3.65, "lower_mark_eV": -3.9, "upper_mark_eV": -3.1}, "Ga 4s": {"electrons_per_atom": 1.2, "centre_eV": -5.88, "lower_mark_eV": -6.1, "upper_mark_eV": -5.4}, "Ga 4p": {"electrons_per_atom": 2.1, "centre_eV": -1.4, "lower_mark_eV": -2.1, "upper_mark_eV": -0.5}}, "states_at_the_fermi_level_per_eV_per_atom": 0.79, "mean_states_per_eV_per_atom_in_ranges_from_the_fermi_level": {"−1.5 to 0 eV": 1.01, "−0.3 to 0 eV": 0.9, "0 to 0.3 eV": 0.92, "0 to 1.5 eV": 1.46}, "shares_at_the_fermi_level_percent": {"La 5d": 72, "La 4f": 9, "Ga 4p": 5, "Pt 5d": 2, "Ga 4s": 1, "the rest": 11}, "states_at_the_fermi_level_per_eV_per_atom_of_its_element": {"La 5d": 0.78, "La 4f": 0.095, "Pt 5d": 0.19, "Ga 4s": 0.023, "Ga 4p": 0.23}}, "ground_state": {"method": "r²SCAN", "program": "our DFT code", "energy_above_hull_meV_per_atom": 39, "magnetic_order": "none"}, "notes_on_the_results": {"notes": ["Within 1.5 eV of the Fermi level the density of states, per eV and atom and averaged over about 0.1 eV, is highest (2.41) at the upper end of that range. Within 1.5 eV of the Fermi level it is lowest (0.73) at the lower end of that range."]}, "run_times": {"this_property": ["Our DFT code, r²SCAN single point with density of states (11 atoms, 294 k-points, 1,690-point k-mesh for the density of states): 81 s on 16 vCPUs (AMD EPYC)."]}}